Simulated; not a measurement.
{"formula": "Li4FeHfO6", "space_group": "C2", "property": "magnetic ground state among collinear orders", "method": {"name": "r²SCAN+U (U = 2.5 eV on Fe)", "program": "dft", "known_error": "On oxides and halides with a U in our tests, it told rightly whether a magnet has a net moment or is an antiferromagnet in 158 of 184, missed measured ordered moments by 0.3 μB on average, and gave an order to 10 of 11 that really have none. Its competing phases and elements may have used any of our builds. Put on one zero, their energies agreed within 0.13 meV per atom in nine of ten, but about one magnetic run in fifty ended in another state."}, "notes": ["The moments are spins alone, and a site's is that within a sphere whose radius is about 0.4 of its atom's shortest bond.", "A label such as O2 counts that element's sites, in the structure's order.", "The values with spin–orbit coupling rest on a further run, with no atom moved and the spins started along c. All the others leave it out.", "In our tests on oxides, the gap in r²SCAN with a U missed measured ones by 0.5 eV on average, and was about as often too wide as too narrow."], "caution": "Some of these results are doubtful; see the notes after them.", "values": {"magnetic_order": "antiferromagnetic", "kind_of_order_is_decided_in_this_method": false, "net_moment_μB_per_formula_unit": 0.0, "site_moments_μB": {"Fe": [3.34, -3.34], "O2": [0.08, -0.08], "O3": [0.08, -0.08]}, "with_spin_orbit": {"sizes_of_spin_moments_μB": {"Fe": 3.34}}, "without_it_on_the_same_k_points": {"sizes_of_spin_moments_μB": {"Fe": 3.34}}, "list_of_orders": [{"order": "the ground state's order (spins opposed in all of the Fe–Fe pairs at 5.07 Å, none at 5.11 Å and all at 5.21 Å)", "energy_meV_per_magnetic_atom": -0.7}, {"order": "parallel spins", "energy_meV_per_magnetic_atom": 0}, {"order": "spins opposed in none of the Fe–Fe pairs at 5.07 Å, all at 5.11 Å and half at 5.21 Å", "energy_meV_per_magnetic_atom": 1.4}, {"order": "spins opposed in all of the Fe–Fe pairs at 5.07 Å, all at 5.11 Å and half at 5.21 Å", "energy_meV_per_magnetic_atom": 2.4}]}, "structure": {"cell": {"a": 5.111, "b": 9.076, "c": 5.07, "beta": 107.99}, "sites": [["Li", "2a", 0, 0, 0], ["Li", "2a", 0, 0.3096, 0], ["Li", "2a", 0, 0.682, 0], ["Li", "2b", 0, 0.1609, 0.5], ["Fe", "2b", 0, 0.8304, 0.5], ["Hf", "2b", 0, 0.5009, 0.5], ["O", "4c", 0.2303, 0.8319, 0.28], ["O", "4c", 0.2305, 0.6636, 0.7397], ["O", "4c", 0.2437, 0.9775, 0.7401]], "relaxed_in": "r²SCAN+U (U = 2.5 eV on Fe)", "starting_structure": "a calculated one from the Open Quantum Materials Database"}, "ground_state": {"method": "r²SCAN+U", "program": "dft", "energy_above_hull_meV_per_atom": 38}, "notes_on_the_results": {"notes": ["By their coarse meshes of k-points, the list's energies can be several meV off.", "The magnetic order is undecided, since the lowest states are too close to rank with confidence. One of them has a net moment of 4.0 μB per formula unit, and the values are for another. Spins are opposed in all of the Fe–Fe pairs at 5.07 Å and in none at 5.11 Å.", "This is the lowest state found from eight collinear starts. The list's distances and energies, per Fe, are from rougher runs with fewer k-points, on the structure relaxed from parallel spins. With the full k-points, and relaxed only where that promised a gain, this state lies 0.7 meV per Fe below parallel spins. Relaxing this order promised next to no gain, so its structure is the one to which the parallel start relaxed. The gap depends on the order: in r²SCAN+U and on the same k-points, another state, with a net moment of 4.0 μB per formula unit, has a gap that is 0.23 eV narrower. The list leaves out further states, from +2.6 up.", "The electrons with a U may settle in several states, and this is the lowest that a search found in this cell."]}}